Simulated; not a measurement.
{"material": "amorphous Zr₄₃Hf₂₉Ta₂₈ oxide", "family": "optical oxide films and glasses", "design": {"base": "Zr", "second": "Ta", "second_percent": 28, "third": "Hf", "third_percent": 29, "fourth": null, "fourth_percent": 0}, "nominal_atomic_percent": {"Hf": 9.24, "O": 68.15, "Ta": 8.92, "Zr": 13.69}, "method": "One cell of this glass, which learned potentials quenched from the melt and DFT then relaxed. One cell's values scatter about the glass's. Springs kept the hot anions from pairing. So fast a quench leaves more disorder than a real glass has, and the composition may really crystallise or unmix. VASP then calculated the cells in r²SCAN+rVV10 at one k-point, without spin. A cell counts as relaxed if no force is over 0.15 eV/Å. A learned potential proposes how the ions follow a strain or a field, and directions in which it slides are pinned. That can leave one cell's modulus a fifth too high. The moduli are Voigt's averages, an upper bound. Neighbours are counted within 1.32 times the cation's usual distance to its three nearest anions, and their means are over the cations. The mean bond length averages each kind of bond's median. The formation energy is from the elements' crystals and molecules, whose runs had their own cutoff and k-meshes, with no correction. The electrons' responses are plain r²SCAN's. The spectrum is of independent electrons on a finer mesh, with the empty bands raised by HSE06's shift. Tauc's line is fitted where α is 30,000 to 200,000 per cm, and no gap is given where it ends well below the cells' lowest transitions. The index is at 633 nm, from ε∞ in a finite field, with that spectrum's dispersion.", "check_against_measurements": {"summary": "Against measurements on dense films and bulk glasses of oxides and oxynitrides, this method's mean error, and its root-mean-square error in a change, were: density 1% low and 5% (45 cases); Young's modulus 18% low and 21% (29 cases); index 1% high and 3% (34 cases); dielectric constant κ 3% low and 37% (76 cases); Tauc gap 13% low and 23% (31 cases, and 1 with no value). Over amorphous materials of all sorts, they were 1% high and 2% for 50 bond lengths, and 1% high and 13% for 53 coordination numbers. No formation energy or thermal conductivity was compared.", "properties": {"density": {"bar": "met", "least_change_taken_as_resolved": "12%"}, "Young's modulus": {"bar": "missed, with an error in a change of 21% (23% among films), against a bar of 11% and 64% for predicting no change", "least_change_taken_as_resolved": "26%"}, "refractive index": {"bar": "missed, with an error in a change of 4.1% among films, against a bar of 3.5% and 19% for predicting no change", "least_change_taken_as_resolved": "7%"}, "dielectric constant κ": {"bar": "missed, with an error in a change of 37% (45% among films), against a bar of 15% and 90% for predicting no change", "least_change_taken_as_resolved": "57%"}, "Tauc gap": {"bar": "missed, with an error in a change of 23%, against a bar of 9% and 39% for predicting no change", "least_change_taken_as_resolved": "26%"}, "mean bond length": {"bar": "missed, with an error in a change of 2.7% among films, against a bar of 2% and 22% for predicting no change", "least_change_taken_as_resolved": "4%"}, "mean coordination number": {"bar": "missed, with an error in a change of 13% (15% among films), against a bar of 10% and 69% for predicting no change", "least_change_taken_as_resolved": "17%"}}}, "known_limit": "In the comparison with measurements, five of nine films with much La or Zr had a calculated κ of 1.6 to 1.8 times the measured one, though two of LaLuO₃ had a third too little. So a rise in κ that comes from adding either may not be real.", "atoms_in_the_cell": {"Hf": 10, "O": 68, "Ta": 8, "Zr": 14}, "density_g_per_cm3": 6.947, "youngs_modulus_gpa": 107.304, "mean_coordination": 6.156, "mean_bond_length_angstrom": 2.088, "formation_energy_ev_per_atom": -3.474, "static_dielectric_constant": 18.666, "refractive_index": 2.08, "tauc_gap_ev": 4.994, "bulk_modulus_gpa": 104.198, "shear_modulus_gpa": 40.389, "electronic_dielectric_constant": 4.181, "hse06_gap_between_levels_at_gamma_ev": 4.91, "failures": [], "structure_from_the_learned_potential": {"cubic_cell_side_angstrom": 11.014, "positions_angstrom": {"Hf": [[1.039, 3.725, 0.897], [6.414, 4.923, 2.24], [4.198, 4.701, 5.298], [0.777, 0.663, 2.753], [4.323, 10.574, 8.243], [3.598, 2.604, 2.259], [0.867, 0.259, 6.377], [2.994, 6.18, 1.717], [4.891, 7.322, 7.313], [4.926, 10.756, 2.514]], "O": [[0.986, 2.547, 10.112], [0.081, 3.683, 2.958], [10.71, 7.36, 6.981], [10.962, 9.71, 5.331], [2.799, 0.356, 6.626], [1.115, 9.801, 2.947], [8.483, 8.616, 5.415], [3.447, 8.757, 7.701], [4.088, 0.892, 0.901], [8.689, 8.036, 8.259], [4.009, 9.371, 3.836], [3.099, 7.475, 0.106], [1.721, 7.577, 5.351], [7.705, 4.234, 0.916], [0.353, 8.46, 10.458], [1.652, 7.234, 2.591], [8.998, 10.341, 10.031], [0.894, 1.431, 4.602], [10.219, 7.234, 3.817], [8.336, 5.799, 5.969], [6.172, 4.059, 4.156], [5.073, 6.077, 0.995], [5.32, 0.138, 6.453], [9.466, 2.447, 9.088], [7.695, 2.248, 2.655], [5.072, 8.698, 1.674], [10.114, 5.011, 9.253], [6.843, 2.738, 9.568], [5.323, 3.304, 1.511], [10.047, 3.57, 0.663], [4.312, 9.321, 10.042], [6.583, 9.657, 3.629], [3.647, 3.105, 4.181], [2.521, 4.349, 2.284], [3.441, 6.163, 6.519], [1.745, 1.933, 1.564], [1.96, 4.33, 8.176], [7.199, 2.617, 6.503], [5.703, 5.443, 6.656], [9.155, 3.066, 4.553], [3.949, 1.345, 9.249], [9.357, 9.583, 1.766], [7.977, 0.51, 4.745], [6.864, 8.368, 10.346], [4.719, 3.996, 9.21], [1.865, 4.561, 5.308], [3.251, 0.787, 3.34], [6.625, 0.152, 1.464], [3.207, 3.206, 0.019], [0.648, 0.026, 0.519], [5.651, 1.242, 3.993], [8.249, 10.355, 7.291], [4.752, 6.691, 9.244], [10.905, 10.252, 7.805], [6.198, 0.015, 9.277], [2.211, 10.561, 9.273], [6.086, 9.0, 7.715], [4.22, 6.268, 3.591], [5.782, 7.966, 5.443], [10.69, 4.702, 6.709], [0.249, 2.115, 6.829], [6.788, 6.897, 3.013], [8.517, 5.062, 3.057], [1.943, 6.773, 8.644], [4.52, 3.059, 6.484], [7.598, 5.071, 8.646], [9.901, 1.206, 2.44], [1.75, 5.398, 0.12]], "Ta": [[5.192, 7.961, 3.633], [7.292, 2.409, 4.675], [7.445, 9.717, 9.035], [0.78, 8.214, 3.933], [9.777, 9.054, 6.884], [10.341, 9.794, 0.186], [5.138, 7.842, 10.915], [9.213, 3.404, 2.419]], "Zr": [[8.526, 3.831, 10.075], [2.336, 1.111, 10.553], [8.113, 0.022, 2.668], [3.069, 5.156, 9.546], [6.149, 3.828, 7.774], [9.167, 6.058, 7.749], [8.372, 6.784, 4.337], [1.407, 6.063, 6.751], [4.026, 1.395, 5.295], [5.148, 2.405, 10.546], [2.28, 8.521, 9.552], [0.222, 3.405, 5.088], [0.085, 3.334, 8.444], [6.834, 9.956, 5.742]]}}, "structure_relaxed_by_dft": {"cubic_cell_side_angstrom": 11.019, "positions_angstrom": {"Hf": [[1.038, 3.738, 0.908], [6.423, 4.924, 2.278], [4.178, 4.707, 5.296], [0.79, 0.666, 2.749], [4.34, 10.582, 8.265], [3.593, 2.603, 2.287], [0.864, 0.282, 6.38], [3.035, 6.159, 1.711], [4.908, 7.322, 7.304], [4.898, 10.756, 2.517]], "O": [[1.001, 2.574, 10.111], [0.07, 3.692, 2.963], [10.719, 7.364, 6.991], [10.988, 9.723, 5.3], [2.791, 0.374, 6.646], [1.065, 9.785, 2.832], [8.504, 8.642, 5.363], [3.474, 8.769, 7.712], [4.087, 0.911, 0.925], [8.683, 8.034, 8.228], [3.946, 9.344, 3.797], [3.126, 7.452, 0.098], [1.732, 7.63, 5.382], [7.712, 4.209, 0.944], [0.393, 8.46, 10.513], [1.752, 7.235, 2.634], [9.035, 10.302, 10.045], [0.856, 1.427, 4.602], [10.287, 7.223, 3.792], [8.335, 5.844, 5.944], [6.168, 4.042, 4.168], [5.105, 6.075, 0.992], [5.314, 0.129, 6.448], [9.473, 2.455, 9.115], [7.675, 2.229, 2.665], [5.076, 8.697, 1.671], [10.107, 5.019, 9.269], [6.83, 2.75, 9.574], [5.31, 3.337, 1.539], [10.049, 3.546, 0.658], [4.323, 9.328, 10.056], [6.534, 9.661, 3.638], [3.609, 3.101, 4.206], [2.518, 4.348, 2.291], [3.439, 6.183, 6.509], [1.742, 1.949, 1.566], [1.955, 4.349, 8.18], [7.19, 2.608, 6.515], [5.695, 5.445, 6.65], [9.144, 3.042, 4.559], [3.98, 1.348, 9.275], [9.348, 9.578, 1.799], [7.938, 0.5, 4.748], [6.885, 8.354, 10.346], [4.714, 4.019, 9.23], [1.856, 4.573, 5.317], [3.195, 0.771, 3.356], [6.614, 0.135, 1.47], [3.2, 3.214, 0.04], [0.628, 0.073, 0.502], [5.604, 1.249, 3.961], [8.274, 10.342, 7.28], [4.764, 6.71, 9.244], [10.92, 10.248, 7.783], [6.225, 11.005, 9.253], [2.231, 10.572, 9.277], [6.116, 8.982, 7.703], [4.274, 6.217, 3.588], [5.751, 7.987, 5.445], [10.675, 4.714, 6.713], [0.267, 2.135, 6.842], [6.801, 6.912, 3.013], [8.515, 5.047, 3.076], [1.946, 6.794, 8.638], [4.512, 3.063, 6.498], [7.595, 5.064, 8.63], [9.903, 1.23, 2.449], [1.756, 5.405, 0.126]], "Ta": [[5.186, 7.97, 3.626], [7.291, 2.396, 4.686], [7.486, 9.694, 9.036], [0.819, 8.233, 3.922], [9.797, 9.051, 6.84], [10.368, 9.785, 0.227], [5.159, 7.831, 10.917], [9.207, 3.374, 2.406]], "Zr": [[8.52, 3.837, 10.086], [2.339, 1.132, 10.562], [8.102, 0.012, 2.673], [3.064, 5.18, 9.551], [6.137, 3.823, 7.776], [9.158, 6.055, 7.738], [8.419, 6.793, 4.288], [1.412, 6.087, 6.752], [4.016, 1.399, 5.317], [5.144, 2.444, 10.582], [2.303, 8.535, 9.56], [0.217, 3.409, 5.092], [0.079, 3.354, 8.457], [6.834, 9.935, 5.766]]}}, "run_times": ["melt and quench on the learned potential PET-MAD-S 1.6 (with VASP's single points, to correct its pressure), 6 runs (97 to 104 atoms): 3,277 to 8,104 s each on 4 vCPUs (AMD EPYC, Intel Xeon).", "r²SCAN+rVV10 relaxation in VASP, 6 runs (97 to 104 atoms): 492 to 1,084 s each on 16 vCPUs (AMD EPYC, Intel Xeon).", "r²SCAN response to a field in VASP, 4 runs (97 to 104 atoms): 888 to 2,644 s each on 16 vCPUs (AMD EPYC, Intel Xeon).", "r²SCAN+rVV10 force constants in VASP, 4 runs (97 to 104 atoms): 425 to 994 s each on 16 vCPUs (AMD EPYC, Intel Xeon).", "r²SCAN+rVV10 elastic constants in VASP, 6 runs (97 to 104 atoms): 807 to 1,318 s each on 16 vCPUs (AMD EPYC, Intel Xeon).", "HSE06 levels in VASP, 4 runs (97 to 104 atoms): 174 to 440 s each on 16 vCPUs (AMD EPYC, Intel Xeon).", "r²SCAN optical spectrum in VASP, 4 runs (97 to 104 atoms): 926 to 1,032 s each on 16 vCPUs (AMD EPYC).", "r²SCAN response to a field in VASP (again, by damped steps, as the Born charges had missed their sum rule) (100 atoms): 3,295 s on 16 vCPUs (AMD EPYC)."]}